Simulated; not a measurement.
{"formula": "Na2NiGaF7", "space_group": "Imma", "property": "dielectric response", "method": {"name": "r²SCAN+U (U = 2.4 eV on Ni) finite displacements for the vibrations and the Born charges, by forces and Berry phases, and HSE06 perturbation theory for the electronic permittivity, at 0 K, in its magnetic order", "program": "dft", "known_error": "In our tests of this method on magnetic insulators in which HSE06 gave a value, most of them with a U, the electronic permittivity was typically 5% from the measured one (12 crystals, whose mean errors reached 10%), and the static one typically 7% (15, many measured at room temperature, whose mean errors reached 21%)."}, "notes": ["Perturbation theory here doesn't take r²SCAN with spin, so the electronic permittivity is HSE06's, on the same structure.", "The indices and the reflectance, at normal incidence, hold well below the gap and above the vibrations, and the polarisability is by Clausius and Mossotti's relation. A single permittivity is a mean over directions, and the single index and the reflectance follow from the mean electronic permittivity. The principal indices are listed lowest first, and the birefringence is their spread.", "Tensors have x along a and y in the plane of a and b, and a Born tensor is that of the atom at its site's listed position, with a row for each direction of the field. An element's sites are numbered in the structure's order.", "The listed frequencies are harmonic, at Γ and transverse, with each degenerate set given once. Stability away from Γ wasn't calculated.", "The remaining notes are on the crystal's structure and ground state.", "In our tests on five chlorides and bromides, the gap in r²SCAN with a U was up to 1.5 eV too narrow. We have tested no fluoride, whose gap may be several eV too narrow.", "r²SCAN+U can choose the wrong magnetic order, or give one to a crystal that really has none."], "caution": "Some of these results are doubtful; see the notes after them.", "values": {"static_permittivity": null, "electronic_permittivity": 2.02, "ionic_permittivity": null, "refractive_index": 1.42, "principal_refractive_indices": [1.414, 1.423, 1.429], "birefringence": 0.015, "reflectance_below_the_gap": 0.03, "electronic_polarisability_Å3_per_formula_unit": 8.17, "static_permittivity_tensor": null, "electronic_permittivity_tensor": [[2.04, 0, 0], [0, 2.03, 0], [0, 0, 2.0]], "born_charges_e": [{"site": "Na1", "mean": 1.1, "tensor": [[1.15, 0, 0], [0, 1.03, -0.09], [0, -0.06, 1.11]]}, {"site": "Na2", "mean": 1.12, "tensor": [[1.06, 0, -0.08], [0, 1.15, 0], [-0.12, 0, 1.16]]}, {"site": "Ni", "mean": 2.06, "tensor": [[2.11, 0, 0.06], [0, 2.06, 0], [0.02, 0, 2.02]]}, {"site": "Ga", "mean": 2.96, "tensor": [[2.97, 0, 0], [0, 3.09, 0.07], [0, 0.24, 2.83]]}, {"site": "F1", "mean": -1.04, "tensor": [[-1.57, 0, 0], [0, -0.74, 0], [0, 0, -0.81]]}, {"site": "F2", "mean": -1.01, "tensor": [[-0.83, 0, 0], [0, -0.96, 0.16], [0, 0.19, -1.25]]}, {"site": "F3", "mean": -1.04, "tensor": [[-1.01, -0.3, -0.18], [-0.32, -1.16, -0.33], [-0.2, -0.36, -0.95]]}], "infrared_active_frequencies_cm-1": [2, 29, 36, 98, 107, 112, 114, 121, 137, 138, 140, 163, 175, 180, 191, 194, 224, 226, 236, 240, 279, 285, 312, 320, 354, 356, 393, 394, 455, 467, 497, 528, 533, 575], "permittivity_that_each_adds": null, "other_optical_frequencies_cm-1": [54, 97, 101, 115, 129, 132, 149, 156, 174, 179, 194, 197, 224, 233, 250, 256, 299, 300, 315, 317, 397, 397, 414, 419, 440, 559, 565, 580, 603], "highest_polar_longitudinal_frequency_cm-1": 610}, "structure": {"cell": {"a": 7.131, "b": 10.194, "c": 7.409}, "sites": [["Na", "4a", 0, 0, 0], ["Na", "4c", 0.25, 0.25, 0.25], ["Ni", "4d", 0.25, 0.25, 0.75], ["Ga", "4b", 0, 0, 0.5], ["F", "4e", 0, 0.25, 0.8609], ["F", "8h", 0, 0.0881, 0.2721], ["F", "16j", 0.196, 0.115, 0.563]], "relaxed_in": "r²SCAN+U (U = 2.4 eV on Ni)", "starting_structure": "a calculated one from the Materials Project"}, "ground_state": {"method": "r²SCAN+U", "program": "dft", "energy_above_hull_meV_per_atom": 3, "magnetic_order": "antiferromagnetic"}, "notes_on_the_results": {"notes": ["The static permittivity is too unsure to count as a result. A polar vibration, at 2 cm⁻¹, is too near zero to tell whether the crystal would distort, since for such a vibration a real frequency under 27 cm⁻¹ can't be told from an imaginary one. As calculated, the static permittivity would be 7.47 along a, 23.3 along b and 1906 along c, with a mean of 646. The polar vibrations' mean frequency, weighted by what each adds and taken over inverse squares, is only roughly 2 cm⁻¹.", "The lowest optical vibration's kinetic energy is 94% Na, and the highest one's 100% F.", "The structure's symmetry forbids piezoelectricity.", "For comparison, the crystal was relaxed again and calculated wholly in PBEsol, with a U of 6.2 eV on Ni. Its volume there is 1.4% larger. Its gap on the k-mesh is then 4.75 eV. That gives a mean electronic permittivity of 2.18 and no firm static one, with the lowest vibration at 13 cm⁻¹. That relaxation, and any run in PBEsol with phonons or Berry phases, count in this record's times, but not in its values."]}, "run_times": {"this_property": ["r²SCAN+U finite-difference Γ-point phonons with their ground state (22 atoms, 45 k-points, spin-polarised): 6.4 min on 16 vCPUs (AMD EPYC).", "r²SCAN+U single point with Berry-phase polarisation, 22 runs (22 atoms, 4×4×4 k-mesh, spin-polarised): 12 to 35 s each on 16 vCPUs (AMD EPYC), summing to 7.5 min.", "HSE06 single point (22 atoms, 2×2×2 k-mesh, spin-polarised): 28 s on 16 vCPUs (AMD EPYC).", "HSE06 DFPT permittivity and Born charges with their ground state (22 atoms, 2×2×2 k-mesh, further k-points of its own for the field's response, spin-polarised): 2.9 min on 16 vCPUs (AMD EPYC).", "PBEsol+U single point (22 atoms, 45 k-points, spin-polarised): 20 s on 4 vCPUs (AMD EPYC).", "PBEsol+U single point (22 atoms, 144 k-points, spin-polarised): 15 s on 16 vCPUs (AMD EPYC).", "PBEsol+U relaxation (22 atoms, 45 k-points, spin-polarised, 6 steps): 16 s on 16 vCPUs (AMD EPYC).", "PBEsol+U single point with band energies, 2 runs (22 atoms, 144 k-points, spin-polarised): 14 s (bands at 5 k-points) and 21 s (bands at 76 k-points) on 16 vCPUs (AMD EPYC).", "PBEsol+U DFPT Γ-point phonons, permittivity and Born charges with their ground state (22 atoms, 45 k-points, further k-points of its own for the field's response, spin-polarised): 2.4 min on 16 vCPUs (AMD EPYC).", "Together these used 5.5 vCPU-hours."]}}